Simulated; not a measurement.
{"formula": "Pd2P2O7", "space_group": "C2/c", "property": "surface energy and band edges", "of": {"face": "(0 0 1)", "termination": "half a plane of Pd, with 2 O at 0.72 Å beneath it as cut"}, "method": {"name": "r²SCAN on a slab, with HSE06 for the band edges that are marked so", "program": "dft", "known_error": "In our tests on ten faces, ionisation energies were on average 0.4 eV off in HSE06 and 0.8 in r²SCAN, and up to 1.1 and 1.7 too low (MgO), and seven faces' affinities 0.3 and 0.4 eV off on average, and up to 0.9 and 1.2; the surface energy is untested."}, "notes": ["The band edges are the crystal's own, and leave out the face's states in the gap.", "The cut leaves half of one plane on each side, and a face that ends in a whole plane can have very different values.", "The cut breaks 11.4 Pd–O (2.00 to 2.06 Å) bonds per nm², for the two new faces together.", "The slab is bare and stoichiometric. A learned potential (PET-OMat) chose its cut and starting positions, from which r²SCAN relaxed it, with its middle held. A reconstruction may have been missed.", "The remaining notes are on the crystal's structure and ground state.", "In our tests on compounds of Rh, Ir, Pd, Pt or Au with oxygen or a halogen, the gap in r²SCAN was typically 30 to 50% narrower than HSE06's, which may itself be too wide."], "caution": "Some of these results are doubtful; see the notes after them.", "structure": {"cell": {"a": 13.193, "b": 5.321, "c": 8.016, "beta": 97.72}, "sites": [["Pd", "4a", 0, 0, 0], ["Pd", "4c", 0.25, 0.25, 0], ["P", "8f", 0.1094, 0.3758, 0.2686], ["O", "4e", 0, 0.5136, 0.25], ["O", "8f", 0.1116, 0.2509, 0.0917], ["O", "8f", 0.1129, 0.1894, 0.4113], ["O", "8f", 0.1902, 0.424, 0.788]], "relaxed_in": "r²SCAN", "starting_structure": "a calculated one from the Materials Project", "slab": {"atoms": 132, "thickness_A": 23.8, "surface_cell": {"a": 7.11, "b": 10.35, "gamma": 107.6}}}, "values": {"surface_energy_J_per_m2": 0.7, "ionisation_energy_eV": 7.16, "electron_affinity_eV": 5.99, "ionisation_energy_hse06_eV": 8.24, "electron_affinity_hse06_eV": 5.38, "gap_at_face_eV": 0.88, "filled_surface_states_above_valence_top_eV": 0.17, "empty_surface_states_below_conduction_bottom_eV": 0.12, "tensile_surface_stress_averaged_over_directions_N_per_m": 0.2, "outer_atoms_move_out_from_slab_middle_A": {"Pd": {"least": -1.42, "greatest": -0.82}}}, "ground_state": {"method": "r²SCAN", "program": "dft", "energy_above_hull_meV_per_atom": 0, "magnetic_order": "none"}, "notes_on_the_results": {"notes": ["Relaxing moves O atoms by up to 2.0 Å, so the values are of a face that has rearranged, and may no longer end as it was cut.", "The remaining notes are on the crystal's structure and ground state.", "Learned potentials relaxed some other structures of this formula and put them higher, and DFT didn't calculate them, so one may still be lower."]}, "run_times": {"this_property": ["The learned potential PET-OMat, first guess at the structure, which DFT may not use (22 atoms): 9 s on 4 vCPUs (AMD EPYC).", "The learned potential PET-OMat, screening and relaxations of candidate slabs, 4 runs: from 3.2 min (at most 128 atoms, 1 face) to 13 min (at most 128 atoms, 12 faces) on 16 vCPUs, summing to 25 min.", "r²SCAN relaxation in a fixed cell, 6 runs (cell with vacuum): from 30 s (44 atoms, 8 k-points, 7 steps) to 2.8 min (132 atoms, 12 k-points, 8 steps) on 16 vCPUs (AMD EPYC), summing to 7.8 min.", "r²SCAN single point, 12 runs: from 11 s (22 atoms, 144 k-points) to 76 s (132 atoms, 12 k-points, cell with vacuum) on 16 vCPUs (AMD EPYC), summing to 7.6 min.", "r²SCAN single point, 2 runs: 16 s (22 atoms, 40 k-points) and 64 s (44 atoms, 8 k-points, cell with vacuum) on 4 vCPUs (AMD EPYC).", "r²SCAN single point with band energies, 3 runs (cell with vacuum): from 90 s (66 atoms, 24 k-points, bands at 22 k-points) to 2.1 min (132 atoms, 12 k-points, bands at 17 k-points) on 16 vCPUs (AMD EPYC), summing to 5.2 min.", "r²SCAN single point with band energies, 2 runs (22 atoms, bands at 1 k-point): 10 s (30 k-points) and 18 s (75 k-points) on 4 vCPUs (AMD EPYC).", "HSE06 single point with band energies (22 atoms, 75 k-points, bands at 5 k-points): 47 s on 16 vCPUs (AMD EPYC).", "HSE06 single point, 2 runs (44 atoms, 8 k-points, cell with vacuum): 17 to 25 min each on 16 vCPUs (AMD EPYC).", "HSE06 single point (88 atoms, 6 k-points, cell with vacuum): 44 min on 32 vCPUs (AMD EPYC).", "Together these used 47 vCPU-hours.", "These runs were for 3 cuts of its faces together."]}}